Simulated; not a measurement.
{"property": "core-level binding energies and their shifts (XPS)", "surface": "bare wurtzite ZnO(10-10)", "species": "AcOH (acetic acid), after a reaction on the surface. It is split into C2H3O2 (bonded to the surface's Zn) and H (bonded to the surface's O). Within the adsorbate 1 O–H bond opened.", "structure_from": "r²SCAN+rVV10 in our DFT code relaxed it, after a search with a learned potential. That search was for the whole adsorbate and met this product on the way, so other products may lie lower, and the barrier to it wasn't calculated. In that functional it lies at -2.39 eV from the clean slab and the free adsorbate.", "series": ["Core levels of the products of the adsorption of AcOH on the bare nonpolar faces of hexagonal semiconductors, changing the compound", "Core levels of the products of the adsorption of AcOH on bare oxides, changing the oxide", "Core levels of the products of the adsorption of AcOH on wurtzite ZnO(10-10), changing how the surface is ended"], "slab": "The slab was cut from the bulk crystal, with 4 bilayers, of which the lowest 2 are held. Its back is bare and relaxed. Here its cell has 64 Zn, 66 O, 2 C and 4 H in all, on 1.34 nm², which makes 0.75 of the added species per nm².", "definition": "A binding energy is the energy that takes one electron out of that atom's core shell, with the other electrons relaxed and the nuclei held, as in the main line of an X-ray photoelectron spectrum (XPS). It counts from the clean face's vacuum level, with the substrate's own lines held where they are on the clean face, as spectra are aligned in practice. A measured spectrum counts from the sample's Fermi level, and so lies several eV lower, so it's the distances between the lines here, the substrate's included, that compare with one. A shift is this line less the other, so that a positive one is a higher binding energy. Its initial-state part is the change in the depth of the shell's Kohn–Sham level without a hole, and its final-state part is the rest, which is negative where the hole is better screened. Satellites, multiplets and vibrations are left out.", "method": "Plane-wave PAW DFT in VASP 6.6.1, in r²SCAN, HSE06 and PBEsol, all on that one structure, with a cutoff of 450 eV, real-space projectors, Gaussian smearing of 0.05 eV, the Γ point, and the Coulomb kernel cut off across the vacuum. The PAW files are Zn, O, C and H. Each energy is the difference of two self-consistent total energies, with and without the hole (ΔSCF). The hole is spherical and has no spin, and the rest of the core is frozen. The runs have no spin. The electron leaves the slab. Our own classical correction turns the thin slab, with a hole in every cell, into a thick solid with one hole. It treats the hole as a charge in a layered dielectric (after Komsa and Pasquarello, Phys. Rev. Lett. 110, 095505, 2013), whose permittivity is the slab's own answer to a field in r²SCAN. With a hole the bands' fillings are held, with few or no empty bands, so VASP's warnings of too few bands and of their order are expected. The energy is minimised until a step gains under 3 meV, or for at most 16 steps (twice, if those still gain over 30), in PBEsol from the ground state's orbitals, and then in each other functional from the last one's. That aims at the state which grows out of the ground state, though where the hole pulls an empty level down, electrons can drift into it. Charges are Bader's, from critic2, and count the hole's own. They're only a rough guide to a shift, since a hole makes its atom's basin swell, and the border between two atoms of one element moves easily. So a species' gain of Bader electrons overstates what the hole draws from the slab, most of all where its atom is bonded to the surface. A bond here is a distance within about 0.4 Å of the sum of two covalent radii.", "scale": "The calculation gives only differences, so each functional is made to match one measured line of each element, which no shift depends on: O 1s at 539.9 eV in H2O gas (as given by Ozaki et al., 2016); C 1s at 290.84 eV in CH4 gas (as given by Wang and Chong, 2025); Zn 2p3/2 at 1021.8 eV from the Fermi level in zinc (as given by the X-Ray Data Booklet), with HSE06 made to match r²SCAN on ZnMe2 gas instead. ", "known_errors": "Our lab check was on OH, water and small molecules on oxides, half of them on TiO₂. r²SCAN missed 14 measured shifts between two lines of one element in one sample by 0.30 eV on average, or 11% of their mean size (HSE06 by 0.31 eV and PBEsol by 0.29 eV), and by 1.1 at most, and had the right sign in 14 of the 14 of 0.2 eV or more. It missed 4 distances between lines of unlike elements by 0.34 eV on average, or 0.16% (HSE06 by 0.26 eV and PBEsol by 0.53 eV), and by 0.5 at most. That met our own marks. The scale of Zn is set in a metallic crystal, and carries over to other materials less well. On such scales r²SCAN's binding energies of gases were off from measurements by -0.1 to +0.1 eV for Sn, -1.2 to -0.3 eV for Ti, -1.1 to -0.3 eV for Cr, +0.3 to +0.4 eV for Fe and +0.2 to +0.9 eV for Co (at most 0.3%), and no other element was tested. A distance between such a line and another element's has that error too, and shifts between like compounds should be surer. On the molecules by which we chose the PAW files, r²SCAN's shifts differed on average from those of all-electron PySCF, whose whole core relaxes, by 0.03 eV for O (2%; 8 molecules; 0.05 eV in the final-state part alone), 0.05 eV for C (1%; 10 molecules; 0.03 eV in the final-state part alone) and 0.14 eV for Zn (6%; 3 molecules; 0.29 eV in the final-state part alone). In tests on a few insulators and semiconductors, a line moved by 0.03 eV on average and 0.16 at most with the holes twice as far apart, at the same coverage (21 holes, in PBEsol); by 0.03 eV on average and 0.10 at most with a thicker slab (9 holes, in PBEsol); by 0.01 eV on average and 0.08 at most with a finer k-mesh (15 holes, in PBEsol); by 0.03 eV on average and 0.13 at most with a cutoff of 600 eV and exact projectors (9 holes, in r²SCAN). Between our thin slabs of one compound, the distance of the substrate's own lines from each other varies by up to about 0.4 eV (0.7 in SrTiO₃). No shift of a surface species from a free molecule was checked against measurements, and such a one also has the error of the face's vacuum level. The lines are for this coverage, and include the field of the species in the other cells. In three PBEsol tests outside metals, a quarter of the coverage moved a line by 0.14 to 0.37 eV, or 14 to 27% of the species' change to the vacuum level. A line also depends on its structure: bonds 0.02 Å shorter moved one molecule's Hf 4f by 0.22 eV.", "substrate": {"about": "Its own lines are of a hole on one atom near the clean slab's middle, which is only 5 Å under its outermost atoms, moved by their initial-state shifts to the mean of that element's atoms there.", "binding_energy_eV": {"Zn 2p3/2": {"r²SCAN": 1026.1, "HSE06": 1026.16, "PBEsol": 1026.03}, "O 1s": {"r²SCAN": 535.47, "HSE06": 535.37, "PBEsol": 535.62}}, "electronic_permittivity_in_the_slab's_middle_in_r²SCAN": 4.6, "change_of_the_vacuum_level_from_the_clean_face's_in_r²SCAN_eV": -0.35}, "lines": [{"line": "O 1s", "atom": "O1", "which_is": "O in C2H3O2, bonded to C, and to Zn of the surface", "atoms_like_it_with_itself": 2, "bond_lengths_ang": {"C": [1.26], "surface Zn": [1.96]}, "height_over_the_clean_face's_outermost_heavy_atom_ang": 1.8, "binding_energy_eV": {"r²SCAN": 537.0, "HSE06": 536.96, "PBEsol": 537.05}, "shifts": [{"from": "the substrate's own line", "eV": {"r²SCAN": 1.53, "HSE06": 1.58, "PBEsol": 1.43}, "initial-state_part_in_r²SCAN_eV": 0.16, "final-state_part_in_r²SCAN_eV": 1.37}, {"from": "free AcOH's O bonded to C", "eV": {"r²SCAN": -1.19, "HSE06": -1.24, "PBEsol": -1.21}, "initial-state_part_in_r²SCAN_eV": 0.61, "final-state_part_in_r²SCAN_eV": -1.8}], "in_r²SCAN": {"bader_charge_without_and_with_the_hole_e": [-1.24, -0.72], "species'_gain_of_bader_electrons_with_the_hole": 0.2, "range_of_the_like_atoms'_initial-state_shifts_from_this_one_eV": [0.0, 0.07], "correction_for_the_hole's_images_already_included_eV": 2.74}}, {"line": "C 1s", "atom": "C2", "which_is": "C in C2H3O2, bonded to 2 O and C", "atoms_like_it_with_itself": 1, "bond_lengths_ang": {"O": [1.26, 1.27], "C": [1.5]}, "height_over_the_clean_face's_outermost_heavy_atom_ang": 2.4, "doubt": "Its energy was slow to settle, probably as electrons drifted into a level that the hole pulls down. So every functional's value may include some or all of that transfer, and a measured line may be split, or lie higher. ", "binding_energy_eV": {"r²SCAN": 293.57, "HSE06": 293.94, "PBEsol": 293.45}, "shifts": [{"from": "free AcOH's C bonded to 2 O and C", "eV": {"r²SCAN": -1.68, "HSE06": -1.54, "PBEsol": -1.71}, "initial-state_part_in_r²SCAN_eV": 0.27, "final-state_part_in_r²SCAN_eV": -1.95}], "in_r²SCAN": {"bader_charge_without_and_with_the_hole_e": [1.67, 0.47], "species'_gain_of_bader_electrons_with_the_hole": 0.33, "correction_for_the_hole's_images_already_included_eV": 2.72}}, {"line": "C 1s", "atom": "C3", "which_is": "C in C2H3O2, bonded to 3 H and C", "atoms_like_it_with_itself": 1, "bond_lengths_ang": {"H": [1.09, 1.09, 1.09], "C": [1.5]}, "height_over_the_clean_face's_outermost_heavy_atom_ang": 3.7, "binding_energy_eV": {"r²SCAN": 290.39, "HSE06": 290.45, "PBEsol": 290.35}, "shifts": [{"from": "free AcOH's C bonded to 3 H and C", "eV": {"r²SCAN": -1.19, "HSE06": -1.16, "PBEsol": -1.21}, "initial-state_part_in_r²SCAN_eV": -0.05, "final-state_part_in_r²SCAN_eV": -1.14}], "in_r²SCAN": {"bader_charge_without_and_with_the_hole_e": [0.09, -1.12], "species'_gain_of_bader_electrons_with_the_hole": 0.15, "correction_for_the_hole's_images_already_included_eV": 3.03}}, {"line": "Zn 2p3/2", "atom": "Zn4", "which_is": "surface Zn bonded to 3 O, and to O of the species", "atoms_like_it_with_itself": 1, "bond_lengths_ang": {"O": [1.9, 1.99, 2.0], "species O": [1.96]}, "height_over_the_clean_face's_outermost_heavy_atom_ang": 0.1, "binding_energy_eV": {"r²SCAN": 1026.08, "HSE06": 1026.14, "PBEsol": 1026.05}, "shifts": [{"from": "the substrate's own line", "eV": {"r²SCAN": -0.02, "HSE06": -0.02, "PBEsol": 0.02}, "initial-state_part_in_r²SCAN_eV": -0.24, "final-state_part_in_r²SCAN_eV": 0.22}], "in_r²SCAN": {"bader_charge_without_and_with_the_hole_e": [1.31, 1.9], "correction_for_the_hole's_images_already_included_eV": 2.45}}, {"line": "Zn 2p3/2", "atom": "Zn5", "which_is": "surface Zn bonded to 3 O, and to O of the species", "atoms_like_it_with_itself": 1, "bond_lengths_ang": {"O": [1.93, 1.94, 2.07], "species O": [1.93]}, "height_over_the_clean_face's_outermost_heavy_atom_ang": 0.0, "binding_energy_eV": {"r²SCAN": 1026.68, "HSE06": 1026.77, "PBEsol": 1026.61}, "shifts": [{"from": "the substrate's own line", "eV": {"r²SCAN": 0.58, "HSE06": 0.61, "PBEsol": 0.58}, "initial-state_part_in_r²SCAN_eV": 0.31, "final-state_part_in_r²SCAN_eV": 0.27}], "in_r²SCAN": {"bader_charge_without_and_with_the_hole_e": [1.31, 1.91], "correction_for_the_hole's_images_already_included_eV": 2.45}}, {"line": "O 1s", "atom": "O6", "which_is": "surface O bonded to H and 3 Zn", "atoms_like_it_with_itself": 1, "bond_lengths_ang": {"H": [0.96], "Zn": [2.02, 2.04, 2.07]}, "height_over_the_clean_face's_outermost_heavy_atom_ang": 0.0, "binding_energy_eV": {"r²SCAN": 537.63, "HSE06": 537.59, "PBEsol": 537.61}, "shifts": [{"from": "the substrate's own line", "eV": {"r²SCAN": 2.16, "HSE06": 2.22, "PBEsol": 1.99}, "initial-state_part_in_r²SCAN_eV": 1.04, "final-state_part_in_r²SCAN_eV": 1.12}], "in_r²SCAN": {"bader_charge_without_and_with_the_hole_e": [-1.3, -0.84], "correction_for_the_hole's_images_already_included_eV": 2.42}}], "agreement_of_the_functionals": {"shifts_whose_sign_they_agree_on": 6, "shifts_whose_sign_they_disagree_on": 0, "other_shifts_within_0.1_eV_of_zero_in_one_or_more": 1, "their_mean_span": "0.10 eV, or 9% of the shifts' mean size"}, "clean_face's_top_atoms'_binding_energies_in_r²SCAN_eV": ["O bonded to 3 Zn, 0.0 Å deep: 534.74", "Zn bonded to 3 O, 0.3 Å deep: 1026.92", "Zn bonded to 4 O, 0.8 Å deep: 1025.75", "O bonded to 4 Zn, 1.0 Å deep: 535.83"], "structure": {"about": "In Å, with z along the outward normal. The atoms with lines are numbered, and the rest of the species and the slab's nearest atoms follow.", "cell_ang": [[12.903, 0.0, 0.0], [0.0, 10.392, 0.0], [0.0, 0.0, 24.0]], "atoms": ["O1 0.00 0.00 0.00", "C2 1.13 -0.09 0.55", "C3 1.18 -0.74 1.91", "Zn4 -0.47 0.75 -1.75", "Zn5 2.62 0.55 -1.81", "O6 2.70 2.62 -1.84", "O 2.24 0.29 0.06", "H 1.45 -1.79 1.75", "H 0.22 -0.69 2.40", "H 1.97 -0.29 2.51", "H 2.66 2.86 -0.90", "O -0.51 2.65 -1.80", "O 1.06 0.07 -2.84", "O 4.27 0.09 -2.72", "O -2.08 0.05 -2.70", "Zn 4.38 3.29 -2.72", "Zn 0.98 3.22 -2.76", "Zn 1.03 -1.87 -2.67", "O 2.67 -2.47 -1.84", "Zn 4.31 -1.88 -2.64", "Zn -2.13 3.21 -2.61", "O 1.11 -5.21 -2.79", "O 4.30 2.64 -4.58", "O 4.28 -5.15 -2.77", "O 5.90 2.67 -1.78", "O 1.10 2.64 -4.63", "O -0.52 -2.61 -1.84", "Zn -2.12 -1.91 -2.60", "Zn 1.07 0.67 -4.68", "Zn 4.27 0.66 -4.64", "Zn -3.72 0.82 -2.13", "Zn -2.10 0.65 -4.60", "Zn 5.92 0.85 -2.13", "Zn 2.67 -4.27 -2.22"]}, "run_times": ["the ground state of a slab in VASP, in PBEsol and then r²SCAN and then HSE06, with its answer to a field (136 atoms): 4,069 s on 16 vCPUs (AMD EPYC).", "a core hole of a slab in VASP, in PBEsol and then r²SCAN and then HSE06, 6 runs (136 atoms): 2,587 to 5,256 s each on 16 vCPUs (AMD EPYC, Intel Xeon)."]}